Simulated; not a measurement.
{"formula": "Zr3CSe3", "space_group": "P2_1/m", "property": "electric field gradients and quadrupole couplings", "method": {"name": "r²SCAN", "program": "dft", "known_error": "In our tests on 74 crystals, 83 quadrupole couplings of various elements lay typically 10% from the measured ones, and within 25% four times in five, though small ones can be far off."}, "notes": ["The gradients are for atoms at rest. Vzz is the tensor's principal value of largest size. A coupling is the size of eQVzz/h, for the isotope's tabulated quadrupole moment Q (Stone, IAEA, INDC(NDS)-0833, 2021). A site's number counts its element's sites in the structure's order."], "caution": "Some of these results are doubtful; see the notes after them.", "structure": {"cell": {"a": 7.519, "b": 3.597, "c": 10.378, "beta": 90.98}, "sites": [["Zr", "2e", 0.0961, 0.25, 0.3919], ["Zr", "2e", 0.1176, 0.25, 0.8441], ["Zr", "2e", 0.6788, 0.25, 0.3791], ["C", "2e", 0.1201, 0.25, 0.6228], ["Se", "2e", 0.1414, 0.25, 0.1265], ["Se", "2e", 0.6201, 0.25, 0.6326], ["Se", "2e", 0.6255, 0.25, 0.1267]], "relaxed_in": "r²SCAN", "starting_structure": "a calculated one from the Alexandria database"}, "values": {"sites": {"Zr1": {"Vzz_1e21_V_per_m2": -2.84, "asymmetry": 0.2, "Vzz_axis": "towards a neighbouring C", "isotope": "91Zr", "quadrupole_coupling_size_MHz": 12.1, "highest_NQR_line_MHz": 3.6}, "Zr2": {"Vzz_1e21_V_per_m2": 4.85, "asymmetry": 0.49, "Vzz_axis": "along c (towards a neighbouring C)", "isotope": "91Zr", "quadrupole_coupling_size_MHz": 20.6, "highest_NQR_line_MHz": 5.94}, "Zr3": {"Vzz_1e21_V_per_m2": -5.95, "asymmetry": 0.11, "Vzz_axis": "along c", "isotope": "91Zr", "quadrupole_coupling_size_MHz": 25.3, "highest_NQR_line_MHz": 7.58}, "C": {"Vzz_1e21_V_per_m2": -0.27, "asymmetry": 0.35}, "Se1": {"Vzz_1e21_V_per_m2": 8.83, "asymmetry": 0.03}, "Se2": {"Vzz_1e21_V_per_m2": -9.24, "asymmetry": 0.58}, "Se3": {"Vzz_1e21_V_per_m2": 0.91, "asymmetry": 0.6}}}, "ground_state": {"method": "r²SCAN", "program": "dft", "energy_above_hull_meV_per_atom": 21, "magnetic_order": "none"}, "notes_on_the_results": {"notes": ["At C, Se1, Se2 and Se3, a coarser mesh of k-points may change the gradient by up to a quarter, or by 0.04 × 10²¹ V/m² where it is small."]}, "run_times": {"this_property": ["r²SCAN single point with electric field gradients, 2 runs (14 atoms): 22 s (330 k-points) and 30 s (648 k-points) on 16 vCPUs."]}}